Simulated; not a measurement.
{"material": "amorphous Ti₀.₅Y₀.₅O₁.₀₇N₀.₄₆ on Ge", "family": "amorphous insulators on silicon, germanium and other cubic channels", "design": {"channel": "Ge", "host": "Y", "guest": "Ti", "share": 0.5, "nitrogen": 0.3}, "what": "one periodic stack of amorphous Ti₀.₅Y₀.₅O₁.₀₇N₀.₄₆ and Ge(001), with two interfaces", "formula": "Ti26Y26Ge88N28O65", "method": "A stack is periodic, with two abrupt interfaces on Ge(001), and has no native oxide, interlayer, hydrogen or fixed charge. The insulator has just enough extra anions to take the electrons of the faces' cut bonds. The insulator was melted and quenched between the faces by the learned potential PET-MAD, with every mass set to 25 u, under restraints that keep the channel whole, its back bonds free of anions, the anions apart and the film unpolarised. Then r²SCAN relaxed it for up to about eight steps at one k-point, with the channel's inner planes held, and lined up the two sides by the potentials at their atoms. The insulator's edges are medians over 6 cells of the glass alone, which PET-MAD quenched and r²SCAN relaxed. They are from PBE0 with 1/ε∞ of exact exchange, in one snapshot of PET-MAD's zero-point and 300 K vibrations. The channel's edges are HSE06's at r²SCAN's lattice, with the valence edge raised as spin–orbit coupling raises r²SCAN's. The code is our DFT code, but for the channel's lattice and spin–orbit shift and the glass's ε∞, which are VASP's.", "check_against_measurements": {"summary": "This method failed its check, against internal photoemission from one group on 12 channels and photoemission from seven groups on silicon. Between channels, a change in the insulator's conduction edge over the channel's valence edge was 0.68 eV off (root mean square), where 0.5 was allowed and predicting no change gives 0.70. A change of insulator was 0.69 eV off for electrons, against 0.64, and 0.87 for holes, against 0.92. Without silica, both were about twice as far off as predicting no change. Against internal photoemission, the conduction edges of insulators other than silica lay 0.5 eV too low on silicon, on average, and 0.5 eV too high on germanium. Barriers for holes were 0.7 eV too high on average, and Al₂O₃'s and HfO₂'s on silicon 0.9 to 2.3 eV too high. Nine of the alloy channels weren't compared, SiGe among them. The channel's gap, which the barrier for electrons subtracts, is unchecked, as are the density, the permittivity and the bonds.", "properties": {}}, "caveats": ["The potential feels no long-range field, and it sets where the ions near the interface end up, and so the interface's dipole. Melting eight pairs again in r²SCAN moved their mean barriers by up to 0.7 eV, and the standard errors leave that out.", "A stack has a gap if r²SCAN gives it over 0.3 eV at its one k-point. The others are averaged in, and the mean is unsound if they are the majority.", "By our own rule, a cell is partly crystallised if its cations' strongest Bragg peak is over half a perfect crystal's. Glassy ones have 0.15 to 0.4 of it, and some lie between.", "The hybrid's gaps of these glasses can miss those of real films by about 2 eV either way. Silica's is 9.9 eV against a measured 8.9 (Afanas'ev and Stesmans, 2000)."], "this_stack": {"electron_barrier_ev": 1.192, "hole_barrier_ev": 2.203, "r2scan_gap_at_one_k_point_ev": 0.437}, "mean_of_all_stacks": {"electron_barrier_ev": 1.512, "hole_barrier_ev": 1.881, "percent_with_a_gap": 70.0}, "partly_crystallised": false, "strongest_bragg_peak_of_the_cations": 0.157, "mean_atom_of_the_channel_faces": {"bonds_to_insulator_anions": 1.875, "bonds_to_insulator_cations": 0.312, "bonds_along_the_face": 0.0, "share_with_under_four_bonds": 0.188}, "largest_force_left_ev_angstrom": 0.232, "quench_ps": 13.8, "structure_from_learned_potential": {"lattice_angstrom": [[11.361, 0.0, 0.0], [0.0, 11.361, 0.0], [0.0, 0.0, 32.012]], "sites_fractional": [["Ge", 0.0209, 0.0194, 0.4406], ["Ge", 0.2535, 0.2298, 0.4542], ["Ge", 0.0178, 0.525, 0.4472], ["Ge", 0.221, 0.7347, 0.4441], ["Ge", 0.5279, 0.0231, 0.4494], ["Ge", 0.7093, 0.2557, 0.4572], ["Ge", 0.5124, 0.5124, 0.4401], ["Ge", 0.7345, 0.7185, 0.4421], ["Ge", 0.1318, 0.3687, 0.4065], ["Ge", 0.3753, 0.123, 0.402], ["Ge", 0.121, 0.8746, 0.3955], ["Ge", 0.3757, 0.6344, 0.4003], ["Ge", 0.6191, 0.368, 0.3976], ["Ge", 0.8652, 0.1442, 0.4077], ["Ge", 0.6312, 0.8784, 0.4033], ["Ge", 0.8831, 0.6233, 0.3972], ["Ge", 0.0, 0.2547, 0.3587], ["Ge", 0.2534, 0.9991, 0.3552], ["Ge", 0.9985, 0.7493, 0.3528], ["Ge", 0.2496, 0.4985, 0.3582], ["Ge", 0.4965, 0.244, 0.3546], ["Ge", 0.7557, 0.0054, 0.3586], ["Ge", 0.5029, 0.7576, 0.3564], ["Ge", 0.7508, 0.4967, 0.3558], ["Ge", 0.125, 0.125, 0.3105], ["Ge", 0.375, 0.375, 0.3105], ["Ge", 0.125, 0.625, 0.3105], ["Ge", 0.375, 0.875, 0.3105], ["Ge", 0.625, 0.125, 0.3105], ["Ge", 0.875, 0.375, 0.3105], ["Ge", 0.625, 0.625, 0.3105], ["Ge", 0.875, 0.875, 0.3105], ["Ge", 0.0, 0.0, 0.2662], ["Ge", 0.25, 0.25, 0.2662], ["Ge", 0.0, 0.5, 0.2662], ["Ge", 0.25, 0.75, 0.2662], ["Ge", 0.5, 0.0, 0.2662], ["Ge", 0.75, 0.25, 0.2662], ["Ge", 0.5, 0.5, 0.2662], ["Ge", 0.75, 0.75, 0.2662], ["Ge", 0.125, 0.375, 0.2218], ["Ge", 0.375, 0.125, 0.2218], ["Ge", 0.125, 0.875, 0.2218], ["Ge", 0.375, 0.625, 0.2218], ["Ge", 0.625, 0.375, 0.2218], ["Ge", 0.875, 0.125, 0.2218], ["Ge", 0.625, 0.875, 0.2218], ["Ge", 0.875, 0.625, 0.2218], ["Ge", 0.0, 0.25, 0.1774], ["Ge", 0.25, 0.0, 0.1774], ["Ge", 0.0, 0.75, 0.1774], ["Ge", 0.25, 0.5, 0.1774], ["Ge", 0.5, 0.25, 0.1774], ["Ge", 0.75, 0.0, 0.1774], ["Ge", 0.5, 0.75, 0.1774], ["Ge", 0.75, 0.5, 0.1774], ["Ge", 0.125, 0.125, 0.1331], ["Ge", 0.375, 0.375, 0.1331], ["Ge", 0.125, 0.625, 0.1331], ["Ge", 0.375, 0.875, 0.1331], ["Ge", 0.625, 0.125, 0.1331], ["Ge", 0.875, 0.375, 0.1331], ["Ge", 0.625, 0.625, 0.1331], ["Ge", 0.875, 0.875, 0.1331], ["Ge", 0.0025, 0.9956, 0.0892], ["Ge", 0.2568, 0.2428, 0.0899], ["Ge", 0.9994, 0.5035, 0.0897], ["Ge", 0.2479, 0.7503, 0.086], ["Ge", 0.5054, 0.9941, 0.0859], ["Ge", 0.7454, 0.2485, 0.0872], ["Ge", 0.5045, 0.498, 0.0885], ["Ge", 0.7485, 0.746, 0.087], ["Ge", 0.1167, 0.3623, 0.0523], ["Ge", 0.3784, 0.1203, 0.0415], ["Ge", 0.1147, 0.8715, 0.0397], ["Ge", 0.3729, 0.6139, 0.0452], ["Ge", 0.6217, 0.3731, 0.0402], ["Ge", 0.8684, 0.1107, 0.0468], ["Ge", 0.6207, 0.8593, 0.0387], ["Ge", 0.8749, 0.6189, 0.0421], ["Ge", 0.991, 0.2428, 0.0068], ["Ge", 0.2084, 0.0372, 0.0001], ["Ge", 0.9707, 0.7618, 0.9923], ["Ge", 0.2565, 0.4574, 0.0069], ["Ge", 0.4803, 0.2682, 0.9918], ["Ge", 0.7923, 0.9551, 0.9997], ["Ge", 0.4843, 0.7215, 0.9876], ["Ge", 0.7862, 0.4592, 0.9962], ["O", 0.364, 0.0559, 0.7241], ["Ti", 0.7873, 0.9156, 0.7379], ["Ti", 0.9694, 0.6243, 0.7493], ["O", 0.9341, 0.8085, 0.7523], ["Ti", 0.7592, 0.5211, 0.4988], ["Ti", 0.5263, 0.3672, 0.6904], ["Ti", 0.4796, 0.1236, 0.617], ["O", 0.5549, 0.7459, 0.8647], ["N", 0.0179, 0.7007, 0.9455], ["N", 0.791, 0.7732, 0.616], ["N", 0.9607, 0.4921, 0.789], ["N", 0.5648, 0.8208, 0.9506], ["Y", 0.7817, 0.1881, 0.7017], ["O", 0.8874, 0.356, 0.6926], ["O", 0.7847, 0.7283, 0.4942], ["O", 0.3641, 0.0221, 0.6074], ["Ti", 0.1692, 0.9665, 0.5005], ["O", 0.376, 0.5921, 0.7303], ["Y", 0.987, 0.4824, 0.932], ["O", 0.397, 0.3136, 0.7251], ["O", 0.5759, 0.0479, 0.6551], ["Y", 0.0163, 0.1341, 0.7806], ["Ti", 0.0601, 0.9016, 0.7275], ["Y", 0.6844, 0.418, 0.601], ["N", 0.664, 0.3189, 0.6667], ["O", 0.7287, 0.2393, 0.8572], ["Ti", 0.4463, 0.5559, 0.5369], ["Ti", 0.6568, 0.9189, 0.9192], ["Ti", 0.7521, 0.1257, 0.8069], ["Y", 0.4282, 0.4342, 0.7753], ["O", 0.3225, 0.7496, 0.8779], ["N", 0.6511, 0.5834, 0.4554], ["O", 0.9353, 0.019, 0.7263], ["O", 0.4249, 0.6114, 0.8104], ["O", 0.4751, 0.4912, 0.6559], ["O", 0.5109, 0.9491, 0.4993], ["Ti", 0.1944, 0.1818, 0.5741], ["O", 0.159, 0.758, 0.721], ["O", 0.0839, 0.2917, 0.5674], ["O", 0.7805, 0.5321, 0.9471], ["O", 0.3377, 0.2552, 0.5653], ["N", 0.8773, 0.038, 0.8206], ["Ti", 0.4421, 0.635, 0.8649], ["Y", 0.8003, 0.3991, 0.8179], ["O", 0.3385, 0.7612, 0.9666], ["O", 0.3694, 0.0345, 0.8237], ["N", 0.7153, 0.3525, 0.5034], ["N", 0.6146, 0.4478, 0.7352], ["N", 0.8203, 0.6012, 0.727], ["Y", 0.2315, 0.3723, 0.8581], ["O", 0.4919, 0.7091, 0.5431], ["N", 0.8853, 0.3339, 0.9735], ["Y", 0.3312, 0.4223, 0.6128], ["Y", 0.1547, 0.6729, 0.5361], ["Ti", 0.1257, 0.9747, 0.613], ["O", 0.5688, 0.7152, 0.7053], ["Y", 0.2078, 0.659, 0.9266], ["Y", 0.4864, 0.2888, 0.52], ["O", 0.0309, 0.6621, 0.6484], ["O", 0.5764, 0.1631, 0.5694], ["Y", 0.9221, 0.324, 0.5302], ["Ti", 0.6876, 0.7075, 0.6574], ["N", 0.3726, 0.8094, 0.6683], ["Ti", 0.2273, 0.2333, 0.9411], ["O", 0.8567, 0.1248, 0.6452], ["Y", 0.8715, 0.8448, 0.8245], ["N", 0.1612, 0.3841, 0.6507], ["O", 0.8925, 0.4629, 0.8726], ["N", 0.1442, 0.0284, 0.5533], ["O", 0.5354, 0.9959, 0.8915], ["Ti", 0.9345, 0.9972, 0.537], ["O", 0.7374, 0.0407, 0.9518], ["O", 0.1191, 0.5418, 0.8778], ["O", 0.8322, 0.2407, 0.7743], ["O", 0.5111, 0.5673, 0.9702], ["O", 0.8581, 0.3523, 0.5915], ["O", 0.7208, 0.8731, 0.687], ["N", 0.1487, 0.1321, 0.6289], ["Y", 0.7291, 0.6333, 0.8864], ["N", 0.7063, 0.8357, 0.782], ["O", 0.4135, 0.3345, 0.8314], ["O", 0.5588, 0.7123, 0.6255], ["N", 0.3416, 0.3479, 0.9741], ["N", 0.7702, 0.9663, 0.5437], ["O", 0.2059, 0.8178, 0.6016], ["O", 0.578, 0.9281, 0.5806], ["Ti", 0.1271, 0.5324, 0.668], ["O", 0.9674, 0.931, 0.5985], ["Ti", 0.7616, 0.4581, 0.698], ["O", 0.2962, 0.5575, 0.5601], ["O", 0.9059, 0.6877, 0.8605], ["O", 0.0919, 0.5289, 0.7256], ["Y", 0.4766, 0.1754, 0.8578], ["O", 0.4157, 0.2511, 0.6461], ["O", 0.401, 0.8524, 0.7697], ["O", 0.7045, 0.0541, 0.7444], ["N", 0.1455, 0.9767, 0.7689], ["O", 0.5981, 0.0786, 0.8164], ["O", 0.1099, 0.9149, 0.6693], ["N", 0.1109, 0.1572, 0.9811], ["Ti", 0.6211, 0.0285, 0.5348], ["Y", 0.7546, 0.9775, 0.6219], ["Y", 0.7439, 0.233, 0.925], ["N", 0.2673, 0.608, 0.6535], ["O", 0.9218, 0.1399, 0.5183], ["Y", 0.3866, 0.8967, 0.9189], ["N", 0.559, 0.2922, 0.9404], ["O", 0.5026, 0.4312, 0.5702], ["O", 0.7053, 0.561, 0.8227], ["O", 0.1589, 0.5233, 0.9713], ["Y", 0.258, 0.6816, 0.7744], ["N", 0.9233, 0.4878, 0.4908], ["O", 0.7318, 0.5494, 0.6497], ["O", 0.0899, 0.2941, 0.8163], ["Ti", 0.0043, 0.5799, 0.8395], ["O", 0.1235, 0.3296, 0.9191], ["O", 0.2836, 0.0327, 0.9509], ["N", 0.4443, 0.4662, 0.4887], ["O", 0.0735, 0.6865, 0.8012], ["Y", 0.6867, 0.7559, 0.5524], ["O", 0.2305, 0.4706, 0.792], ["N", 0.6055, 0.1433, 0.4785], ["Ti", 0.9532, 0.7577, 0.61], ["Ti", 0.3117, 0.9909, 0.7728], ["Ti", 0.216, 0.7694, 0.6625], ["Y", 0.5071, 0.9185, 0.7036], ["Y", 0.9873, 0.2752, 0.6338], ["O", 0.7129, 0.5611, 0.5522], ["O", 0.3076, 0.2113, 0.8931], ["O", 0.7535, 0.8459, 0.8834], ["Y", 0.4157, 0.8314, 0.5948], ["O", 0.9832, 0.6955, 0.5618], ["O", 0.1138, 0.2637, 0.7354], ["N", 0.0113, 0.9258, 0.4898], ["Y", 0.5438, 0.8993, 0.8205], ["N", 0.1294, 0.6243, 0.4688], ["O", 0.2478, 0.8146, 0.4954], ["O", 0.3468, 0.5163, 0.9019], ["Ti", 0.427, 0.6399, 0.68], ["Y", 0.26, 0.2148, 0.6906], ["Ti", 0.0987, 0.3966, 0.77], ["O", 0.5624, 0.5217, 0.8889], ["Y", 0.6556, 0.6407, 0.7641], ["Ti", 0.4794, 0.456, 0.9309], ["N", 0.164, 0.0895, 0.4603]]}, "structure_after_r2scan": {"lattice_angstrom": [[11.361, 0.0, 0.0], [0.0, 11.361, 0.0], [0.0, 0.0, 32.012]], "sites_fractional": [["Ge", 0.0225, 0.0255, 0.4421], ["Ge", 0.2524, 0.2374, 0.4566], ["Ge", 0.0147, 0.5342, 0.4503], ["Ge", 0.2173, 0.744, 0.4451], ["Ge", 0.5237, 0.0333, 0.4513], ["Ge", 0.7023, 0.2659, 0.4581], ["Ge", 0.5101, 0.5233, 0.4419], ["Ge", 0.7327, 0.7265, 0.4439], ["Ge", 0.1303, 0.3744, 0.4063], ["Ge", 0.3713, 0.1298, 0.4013], ["Ge", 0.1182, 0.8803, 0.3958], ["Ge", 0.3718, 0.6398, 0.4008], ["Ge", 0.6144, 0.3756, 0.3982], ["Ge", 0.8651, 0.1485, 0.4085], ["Ge", 0.6283, 0.8858, 0.4034], ["Ge", 0.8805, 0.6282, 0.3976], ["Ge", 0.0012, 0.2565, 0.3591], ["Ge", 0.2543, 0.0007, 0.3556], ["Ge", 0.9996, 0.7505, 0.3532], ["Ge", 0.2491, 0.5014, 0.3584], ["Ge", 0.498, 0.2459, 0.3548], ["Ge", 0.7569, 0.0086, 0.3589], ["Ge", 0.5028, 0.7583, 0.357], ["Ge", 0.751, 0.4985, 0.3563], ["Ge", 0.125, 0.125, 0.3105], ["Ge", 0.375, 0.375, 0.3105], ["Ge", 0.125, 0.625, 0.3105], ["Ge", 0.375, 0.875, 0.3105], ["Ge", 0.625, 0.125, 0.3105], ["Ge", 0.875, 0.375, 0.3105], ["Ge", 0.625, 0.625, 0.3105], ["Ge", 0.875, 0.875, 0.3105], ["Ge", 0.0, 0.0, 0.2662], ["Ge", 0.25, 0.25, 0.2662], ["Ge", 0.0, 0.5, 0.2662], ["Ge", 0.25, 0.75, 0.2662], ["Ge", 0.5, 0.0, 0.2662], ["Ge", 0.75, 0.25, 0.2662], ["Ge", 0.5, 0.5, 0.2662], ["Ge", 0.75, 0.75, 0.2662], ["Ge", 0.125, 0.375, 0.2218], ["Ge", 0.375, 0.125, 0.2218], ["Ge", 0.125, 0.875, 0.2218], ["Ge", 0.375, 0.625, 0.2218], ["Ge", 0.625, 0.375, 0.2218], ["Ge", 0.875, 0.125, 0.2218], ["Ge", 0.625, 0.875, 0.2218], ["Ge", 0.875, 0.625, 0.2218], ["Ge", 0.0, 0.25, 0.1774], ["Ge", 0.25, 0.0, 0.1774], ["Ge", 0.0, 0.75, 0.1774], ["Ge", 0.25, 0.5, 0.1774], ["Ge", 0.5, 0.25, 0.1774], ["Ge", 0.75, 0.0, 0.1774], ["Ge", 0.5, 0.75, 0.1774], ["Ge", 0.75, 0.5, 0.1774], ["Ge", 0.125, 0.125, 0.1331], ["Ge", 0.375, 0.375, 0.1331], ["Ge", 0.125, 0.625, 0.1331], ["Ge", 0.375, 0.875, 0.1331], ["Ge", 0.625, 0.125, 0.1331], ["Ge", 0.875, 0.375, 0.1331], ["Ge", 0.625, 0.625, 0.1331], ["Ge", 0.875, 0.875, 0.1331], ["Ge", 0.0024, 0.9952, 0.0896], ["Ge", 0.2581, 0.2422, 0.0892], ["Ge", 0.0004, 0.5035, 0.0903], ["Ge", 0.2456, 0.7526, 0.0868], ["Ge", 0.5052, 0.995, 0.0833], ["Ge", 0.7431, 0.2505, 0.0879], ["Ge", 0.5035, 0.5007, 0.0877], ["Ge", 0.7454, 0.7463, 0.0848], ["Ge", 0.1223, 0.3682, 0.0519], ["Ge", 0.3749, 0.1184, 0.0384], ["Ge", 0.1127, 0.8702, 0.0393], ["Ge", 0.3705, 0.6213, 0.0449], ["Ge", 0.6185, 0.3709, 0.0398], ["Ge", 0.8725, 0.1185, 0.0485], ["Ge", 0.6432, 0.8828, 0.0325], ["Ge", 0.8743, 0.6158, 0.0425], ["Ge", 0.997, 0.2452, 0.0088], ["Ge", 0.2056, 0.032, 0.9983], ["Ge", 0.9721, 0.7548, 0.993], ["Ge", 0.2579, 0.4654, 0.0059], ["Ge", 0.4777, 0.2716, 0.9894], ["Ge", 0.819, 0.9667, 0.9977], ["Ge", 0.461, 0.7189, 0.9844], ["Ge", 0.7871, 0.453, 0.9988], ["O", 0.3698, 0.0719, 0.7324], ["Ti", 0.7864, 0.9253, 0.7419], ["Ti", 0.9707, 0.6268, 0.7535], ["O", 0.9327, 0.8155, 0.7563], ["Ti", 0.7579, 0.5338, 0.5008], ["Ti", 0.5202, 0.3825, 0.6927], ["Ti", 0.4908, 0.1434, 0.6236], ["O", 0.508, 0.7827, 0.8805], ["N", 0.006, 0.6941, 0.9446], ["N", 0.7973, 0.7885, 0.6205], ["N", 0.9645, 0.4914, 0.7929], ["N", 0.5814, 0.8273, 0.9801], ["Y", 0.7621, 0.196, 0.7036], ["O", 0.8755, 0.3604, 0.6957], ["O", 0.7832, 0.7327, 0.4959], ["O", 0.3802, 0.0395, 0.6154], ["Ti", 0.1689, 0.9798, 0.5034], ["O", 0.3726, 0.606, 0.7362], ["Y", 0.9872, 0.4788, 0.9351], ["O", 0.3895, 0.3307, 0.7281], ["O", 0.5891, 0.0692, 0.6621], ["Y", 0.0126, 0.1418, 0.7817], ["Ti", 0.0557, 0.9031, 0.7301], ["Y", 0.6794, 0.4368, 0.6052], ["N", 0.653, 0.3311, 0.6675], ["O", 0.7263, 0.2497, 0.8591], ["Ti", 0.4441, 0.5728, 0.5392], ["Ti", 0.6435, 0.9194, 0.9293], ["Ti", 0.7483, 0.1311, 0.8104], ["Y", 0.4284, 0.442, 0.7796], ["O", 0.2864, 0.7406, 0.8625], ["N", 0.6484, 0.5938, 0.4564], ["O", 0.9315, 0.0245, 0.7299], ["O", 0.4537, 0.6292, 0.8119], ["O", 0.4741, 0.5101, 0.6591], ["O", 0.5024, 0.9621, 0.5014], ["Ti", 0.1928, 0.197, 0.5796], ["O", 0.1595, 0.7685, 0.7253], ["O", 0.0718, 0.294, 0.5712], ["O", 0.772, 0.5144, 0.9479], ["O", 0.3291, 0.2793, 0.5675], ["N", 0.8747, 0.0446, 0.8233], ["Ti", 0.4315, 0.6475, 0.8668], ["Y", 0.7966, 0.4056, 0.818], ["O", 0.3478, 0.7628, 0.9491], ["O", 0.3663, 0.0171, 0.8357], ["N", 0.7107, 0.3656, 0.5031], ["N", 0.6115, 0.4557, 0.7392], ["N", 0.8196, 0.6026, 0.7338], ["Y", 0.233, 0.3736, 0.8611], ["O", 0.4937, 0.7241, 0.5457], ["N", 0.8878, 0.3307, 0.9752], ["Y", 0.3307, 0.4399, 0.6153], ["Y", 0.1511, 0.6903, 0.5381], ["Ti", 0.1185, 0.9853, 0.6144], ["O", 0.5685, 0.7271, 0.7078], ["Y", 0.1954, 0.6644, 0.9225], ["Y", 0.4816, 0.3042, 0.5233], ["O", 0.021, 0.6542, 0.6503], ["O", 0.5734, 0.1768, 0.5718], ["Y", 0.9126, 0.3307, 0.5338], ["Ti", 0.6865, 0.7226, 0.6605], ["N", 0.3712, 0.8224, 0.6727], ["Ti", 0.2252, 0.2357, 0.9435], ["O", 0.8517, 0.1361, 0.6498], ["Y", 0.8641, 0.8518, 0.8285], ["N", 0.1601, 0.393, 0.652], ["O", 0.8839, 0.4723, 0.8751], ["N", 0.1611, 0.0418, 0.557], ["O", 0.5254, 0.0042, 0.9058], ["Ti", 0.9223, 0.0014, 0.5377], ["O", 0.7372, 0.0459, 0.95], ["O", 0.1124, 0.5358, 0.8792], ["O", 0.8265, 0.2441, 0.7766], ["O", 0.5056, 0.5698, 0.969], ["O", 0.8483, 0.3604, 0.595], ["O", 0.7208, 0.886, 0.691], ["N", 0.1473, 0.1369, 0.6337], ["Y", 0.7413, 0.6227, 0.8909], ["N", 0.7043, 0.8403, 0.7859], ["O", 0.4172, 0.3364, 0.8352], ["O", 0.5649, 0.7333, 0.6262], ["N", 0.3416, 0.3568, 0.9723], ["N", 0.7606, 0.9703, 0.5411], ["O", 0.2102, 0.8331, 0.6052], ["O", 0.5816, 0.9419, 0.584], ["Ti", 0.1255, 0.5392, 0.6716], ["O", 0.9599, 0.9566, 0.5972], ["Ti", 0.7578, 0.4695, 0.7024], ["O", 0.2939, 0.5761, 0.5621], ["O", 0.9042, 0.6977, 0.8633], ["O", 0.0906, 0.5321, 0.7291], ["Y", 0.4852, 0.1861, 0.8674], ["O", 0.4134, 0.27, 0.6495], ["O", 0.4036, 0.865, 0.7725], ["O", 0.6978, 0.0602, 0.7501], ["N", 0.1486, 0.9857, 0.7701], ["O", 0.5961, 0.0795, 0.8252], ["O", 0.0754, 0.8961, 0.667], ["N", 0.1106, 0.1565, 0.9813], ["Ti", 0.6136, 0.0397, 0.5369], ["Y", 0.7554, 0.9896, 0.6249], ["Y", 0.7453, 0.2423, 0.9268], ["N", 0.265, 0.62, 0.6574], ["O", 0.9162, 0.1474, 0.5218], ["Y", 0.3513, 0.9143, 0.8997], ["N", 0.5536, 0.2955, 0.9366], ["O", 0.5003, 0.4488, 0.5727], ["O", 0.7087, 0.5713, 0.8258], ["O", 0.1628, 0.5318, 0.9696], ["Y", 0.259, 0.6976, 0.7832], ["N", 0.9222, 0.4966, 0.4941], ["O", 0.7285, 0.5644, 0.6547], ["O", 0.097, 0.2953, 0.8185], ["Ti", 0.9995, 0.5833, 0.8426], ["O", 0.1227, 0.3311, 0.9208], ["O", 0.2636, 0.0173, 0.9467], ["N", 0.4423, 0.4813, 0.491], ["O", 0.0683, 0.6892, 0.8037], ["Y", 0.6888, 0.7675, 0.5564], ["O", 0.235, 0.481, 0.7972], ["N", 0.5992, 0.1548, 0.4795], ["Ti", 0.9594, 0.7755, 0.6176], ["Ti", 0.3124, 0.0005, 0.7791], ["Ti", 0.2158, 0.7792, 0.6652], ["Y", 0.5071, 0.9316, 0.7086], ["Y", 0.9787, 0.2839, 0.6377], ["O", 0.7131, 0.5722, 0.5542], ["O", 0.3075, 0.2103, 0.8958], ["O", 0.7269, 0.8468, 0.889], ["Y", 0.4171, 0.848, 0.5988], ["O", 0.9876, 0.7254, 0.5668], ["O", 0.1118, 0.2725, 0.7377], ["N", 0.0122, 0.9352, 0.4921], ["Y", 0.5479, 0.9009, 0.8252], ["N", 0.1251, 0.6353, 0.4703], ["O", 0.2454, 0.8262, 0.4955], ["O", 0.3432, 0.5248, 0.8999], ["Ti", 0.4225, 0.6527, 0.6861], ["Y", 0.2591, 0.2256, 0.6939], ["Ti", 0.1046, 0.4032, 0.7737], ["O", 0.5583, 0.5411, 0.8892], ["Y", 0.6466, 0.6478, 0.7682], ["Ti", 0.4766, 0.4616, 0.9292], ["N", 0.1626, 0.0985, 0.4613]]}, "definitions": "The barrier for holes is the channel's valence edge less the insulator's, and that for electrons is the insulator's conduction edge less the channel's. By our own rule, the glass's valence edge passes over one filled level for every 20 anions, which in oxides usually puts it 0.2 to 0.7 eV under the highest, and with nitrogen can put it further. Its conduction edge passes over up to as many empty levels that are spread over fewer than ten atoms.", "run_times": ["r²SCAN and HSE06 on the channel's crystal in our DFT code (8 atoms): 44 s on 16 vCPUs (Intel Xeon).", "melt, quench and vibrations of the glass with PET-MAD, 6 runs (106 atoms): 1,132 to 1,298 s each on 4 vCPUs (Intel Xeon).", "r²SCAN relaxation of the glass in our DFT code, 6 runs (106 atoms): 189 to 820 s each on 16 vCPUs (AMD EPYC, Intel Xeon).", "levels of the glass in our DFT code, once with HSE06 and twice with dielectric-dependent PBE0, 6 runs (106 atoms): 307 to 588 s each on 16 vCPUs (AMD EPYC, Intel Xeon).", "melt and quench of the insulator on the channel with PET-MAD, 10 runs (233 atoms): 724 to 2,183 s each on 16 vCPUs (AMD EPYC, Intel Xeon).", "r²SCAN relaxation of the stack in our DFT code, 10 runs (233 atoms): 303 to 699 s each on 16 vCPUs (AMD EPYC, Intel Xeon)."]}